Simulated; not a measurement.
{"formula": "ZrCu4ZnAl2", "space_group": "R-3m", "property": "optical response and colour of a metal", "method": {"name": "r²SCAN", "program": "dft", "known_error": "In our tests on 21 metals, its reflectance near 633 nm missed the measured one by 4 percentage points in the median, but by 19 to 28 in copper, TiN and AuAl₂, and in an earlier test by 38 in VN."}, "notes": ["The spectrum is that of independent particles, without local fields or spin–orbit coupling. The free electrons' damping isn't calculated, but taken as 0.1 eV. The transitions between bands are smeared by 0.1 eV, and their lifetimes, which would smooth peaks and dips, are left out.", "A reflectance is a flat surface's at normal incidence, and the colour is that of its mirror reflection in daylight. They and ε are means over polarisations. The film is free-standing and has that mean ε, and the sunlight is AM1.5G. The sphere is far smaller than the wavelength, and a value for a range is a mean over photon energy.", "r²SCAN puts the filled d bands of Cu too high, so any transitions from them begin too low, in a true metal by some tenths of an eV.", "The lowest plasmon is taken as the first energy at which ε₁ rises through zero with an ε₂ under 2, or under 5 if that zero is sharp. The strongest peak of energy loss can lie far higher. Over 8 eV ε₁ often grazes zero, so the plasmon can be many eV wide, and another zero could have counted. Its energy hasn't been tested against measurement."], "structure": {"cell": {"a": 4.134, "c": 22.791}, "sites": [["Zr", "3a", 0, 0, 0], ["Cu", "6c", 0, 0, 0.1287], ["Cu", "6c", 0, 0, 0.3932], ["Zn", "3b", 0, 0, 0.5], ["Al", "6c", 0, 0, 0.248]], "relaxed_in": "r²SCAN", "starting_structure": "a calculated one from the Alexandria database"}, "values": {"unscreened_plasma_energy_of_free_electrons_eV": 5.11, "least_unscreened_plasma_energy_over_polarisations_eV": 4.91, "polarisation_of_plasmon_and_onset": "along c", "lowest_plasmon_eV": 15.07, "interband_onset_eV": null, "reflectance_percent": {"450 nm": 50, "550 nm": 53, "633 nm": 54, "650 nm": 55}, "permittivity_at_633_nm": {"ε1": -3.2, "ε2": 17}, "interband_ε2": {"0.5 eV": 47, "0.75 eV": 33, "1 eV": 38, "1.25 eV": 30, "1.5 eV": 24, "2 eV": 16, "3 eV": 11, "5 eV": 8.9}, "plasmonic_quality_−ε1/ε2_at_633_nm": 0.19, "colour_CIELAB": {"L*": 78, "a*": -2, "b*": 3, "C*": 4}, "sunlight_absorbed_by_an_opaque_piece_percent": 39, "daylight_through_a_10_nm_film_percent": 26, "width_of_hyperbolic_range_eV": 0.0, "absorption_of_a_small_sphere_in_water_um2_per_um3": {"400 to 700 nm": 16, "700 to 1350 nm": 5.5}, "mean_interband_ε2_from_800_to_2500_nm": 33}, "ground_state": {"method": "r²SCAN", "program": "dft", "energy_above_hull_meV_per_atom": 73, "magnetic_order": "none"}, "notes_on_the_results": {"notes": ["The free electrons' plasma energy is 5.11 eV (4.9 across c and 5.5 along c). The plasmon is given for light polarised along c, where the crystal conducts best. With the transitions between bands, the lowest plasmon lies at 15.07 eV, where that polarisation's ε₁ rises through zero and ε₂, with the free electrons' part, is 0.68.", "Up to 8 eV, the mean ε₂ of the transitions between bands has a local peak of 16 at 3.8 eV. For light polarised along c, the ε₂ of the transitions between bands is already over 1 at 0.3 eV, the lowest energy that is looked at, so no onset is given. A clear window, in which it stays under 1 just above the plasmon, is looked for only where the plasmon lies under 5 eV.", "At 633 nm, by axis, ε is 0.37 + 15i across c and −10 + 21i along c. Depending on the polarisation, it reflects 48% across c and 65% along c, a contrast of 17 points.", "The absorption of a small sphere of it in water has no strong, clear peak between 0.5 and 5 eV, but rises to 60 μm² per μm³ by 5 eV. The sphere's plasmon needs ε₁ near −3.5 and a small ε₂.", "From 1.93 eV to 3.68 eV, ε₁ is negative for one polarisation and positive for another. But to count as hyperbolic it has to be larger in size than ε₂ in both, and no such range is 0.05 eV wide. Within that stretch it comes nearest at 3.16 eV, where ε is 4.9 + 14i across c and −2.9 + 8.3i along c."]}, "run_times": {"this_property": ["r²SCAN single point with independent-particle optics (8 atoms, 578 k-points, 289-point k-mesh for the optics, 95 bands, k·p interpolation between the k-points): 94 s on 4 vCPUs (Intel Xeon)."]}}